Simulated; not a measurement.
{"formula": "Nb4AlC3", "space_group": "P6_3/mmc", "property": "the elastic constants, and the bulk, shear and Young's moduli, in HSE06", "method": {"name": "small strains in HSE06, starting from the crystal as relaxed in HSE06", "program": "dft", "run_in": "HSE06", "as_run": ["The DFT code strained the relaxed crystal in HSE06. Its stresses are corrected for a coarse k-mesh by runs of r²SCAN. r²SCAN has next to no gap there, so that correction is rough."], "in_general": "The crystal is relaxed in HSE06, with D3 dispersion if its ground state is in HSE06+D3 or has layers, chains or molecules, and strained slightly along each independent direction, in its magnetic order. Each cell's atoms are relaxed on a coarse k-mesh, and r²SCAN's change of stress on a fine one corrects for that, except in magnetic, correlated or nearly gapless insulators. The moduli are Hill's means at 0 K. The DFT code relaxes the crystal and each strained cell's atoms, and gives the stresses. Our own scripts combine them and fit the constants.", "caveats": ["Those differ slightly, which adds to the error of any difference between the runs, and can by itself fail a check."]}, "caution": "Some of these results are doubtful; see the notes after them.", "structure": {"cell": {"a": 3.127, "c": 24.116}, "sites": [["Nb", "4e", 0, 0, 0.1567], ["Nb", "4f", "1/3", "2/3", 0.0552], ["Al", "2c", "1/3", "2/3", 0.25], ["C", "2a", 0, 0, 0], ["C", "4f", "1/3", "2/3", 0.6081]], "relaxed_in": "HSE06", "starting_structure": "a calculated one from the Materials Project"}, "values": {"bulk_modulus_in_HSE06_in_GPa": 237, "shear_modulus_in_HSE06_in_GPa": 164, "Young's_modulus_in_HSE06_in_GPa": 400}, "notes_on_the_results": {"notes": ["The DFT code strained the relaxed crystal in HSE06. Its stresses are corrected for a coarse k-mesh by runs of r²SCAN. r²SCAN has next to no gap there, so that correction is rough.", "Elastic constants in GPa (atoms relaxed under strains of about 2%, x along a and y in the plane of a and b): C₁₁ = 471, C₁₂ = 134, C₁₃ = 141, C₃₃ = 374, C₄₄ = 179.", "A polycrystal, by Hill's mean: bulk modulus 237 GPa, shear modulus 164 GPa, Young's modulus 400 GPa, Poisson's ratio 0.22.", "A strain moves atoms by up to 0.06 Å, so a constant may depend on the strain's size.", "With 162 k-points on the coarse mesh in place of 64, the bulk and shear moduli are 238 and 163 GPa, and single strains' stiffnesses move by up to 2%.", "Held at the hybrid's lattice and not its own, and with its atoms relaxed, r²SCAN gives a bulk modulus of 244 GPa and a shear modulus of 160 GPa."], "on_the_method": {"caveats": ["With 162 k-points on the coarse mesh in place of 64, the bulk and shear moduli are 238 and 163 GPa, and single strains' stiffnesses move by up to 2%."]}}, "run_times": {"this_calculation": ["r²SCAN relaxation in a fixed cell for the elastic constants, 5 runs (16 atoms, 972 k-points): from 18 s (5 steps) to 1.7 min (6 steps) on 16 vCPUs, summing to 4.8 min.", "HSE06 relaxation in a fixed cell for the elastic constants, 4 runs (16 atoms, 64 k-points): from 2.3 min (5 steps) to 4.2 min (6 steps) on 16 vCPUs (AMD EPYC), summing to 12 min.", "r²SCAN single point for the elastic constants, 8 runs (16 atoms): from 5 s (64 k-points) to 12 s (162 k-points) on 4 vCPUs (AMD EPYC), summing to 64 s.", "r²SCAN single point for the elastic constants, 4 runs (16 atoms, 972 k-points): 5 to 14 s each on 16 vCPUs, summing to 40 s.", "HSE06 single point for the elastic constants, 4 runs (16 atoms, 162 k-points): 52 s to 3.8 min each on 16 vCPUs (AMD EPYC), summing to 8.7 min.", "Together these used 7.0 vCPU-hours."]}}